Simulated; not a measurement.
{"formula": "Cu2BeSnS4", "space_group": "I-42m", "property": "point defect", "of": {"defect": "Cu on Be's site"}, "method": {"name": "HSE06 supercell at one k-point, with the atoms held where r²SCAN left them after a search in PBEsol, and corrected for its size", "program": "VASP 6.6.1, with our DFT code for the band gap and the permittivities, our DFT code for the step to the valence-band top, and pydefect 0.10.1 for the correction", "known_error": "This sort of defect wasn't checked systematically, but donors' levels deeper than 0.1 eV were 0.3 eV from measured ones on average, and anion vacancies' 0.5 eV. Any check of this hybrid's levels against measurement, here or in the notes, used r²SCAN's step from the supercell's highest filled level to the valence-band top. None was repeated with the hybrid's own step, which is used here. That step is calculated in our DFT code, and is taken to be the same in VASP."}, "notes": ["Charges from +3 to −3 were calculated, in a supercell of 48 atoms whose images lie 9.9 Å apart. There, at one mean-value k-point, away from Γ, VASP relaxed 21 defect structures with PBEsol, and then, with r²SCAN, the best at each charge that the defect held. A relaxation stops, often at its first step in the second functional, once it is predicted to gain under 4 meV more in the first or 8 meV in the second, and that gain is counted. One that runs out of steps may have up to 50 meV left. The size correction (after Kumagai and Oba) uses a static permittivity of 9.6 to 10.8 by axis, from our DFT code's perturbation theory with r²SCAN. That functional gives this crystal a direct gap of only 0.34 eV, so the permittivity is a rough one, from a coarse k-mesh that avoids the points of high symmetry.", "Where Cu has a partly filled d or f shell, its levels are less sure, since its structures and spins come from semilocal functionals, and a hybrid too can misplace such a shell.", "Only the nearest neighbours are listed, so longer bonds may be left out.", "The remaining notes are on the crystal's structure and ground state.", "r²SCAN puts Cu's and Ag's filled d levels too high, so such a compound's gap is typically 0.6 to 1.1 eV too narrow, and can close."], "structure": {"cell": {"a": 5.23, "c": 10.712}, "sites": [["Cu", "4d", 0, 0.5, 0.25], ["Be", "2a", 0, 0, 0], ["Sn", "2b", 0, 0, 0.5], ["S", "8i", 0.2243, 0.2243, 0.1255]], "relaxed_in": "r²SCAN", "starting_structure": "a calculated one, made by putting other elements into a structure from the Materials Project or the Crystallography Open Database and relaxing it with the learned potential PET-OMat"}, "values": {"host_band_gap_eV": 1.16, "stable_charges": [0, -1], "transition_levels": [{"charges": "0/-1", "above_valence_band_eV": 0.25, "below_conduction_band_eV": 0.91}]}, "ground_state": {"method": "r²SCAN", "program": "our DFT code", "energy_above_hull_meV_per_atom": 26, "magnetic_order": "none"}, "notes_on_the_results": {"notes": ["VASP then ran HSE06 on three of the defect's structures and on the perfect cell, with the atoms held. Those are the states that were stable in r²SCAN or might become so, with any other spin that lay lowest in PBEsol but that neither of the two could hold, and the hybrid hasn't tested any other charge. The valence-band top is the perfect cell's highest level, moved by HSE06's own step from its k-point to the true top, and the gap of 1.2 eV is HSE06's by our DFT code. These values leave out spin–orbit coupling, which hardly changes the ground state's gap. The step from the perfect cell's highest filled level to the valence-band top is 0.36 eV, by two HSE06 runs in our DFT code on r²SCAN's structures: the perfect supercell at its one k-point, and the crystal's own cell on a k-mesh. Having only one k-point shifts that level, usually downwards through the exact exchange, and counting the step from it cancels that error.", "As the Fermi level rises through the gap, the defect's charge goes from 0 to −1. (0/−1) lies 0.25 eV above the valence-band top and 0.91 eV below the conduction-band bottom. No positive state was found to be stable in the gap (though the crossing (+1/0) lies only 0.25 eV inside the valence band).", "Counting from the valence-band top, the study from r²SCAN's energies, in the same gap, has (0/−1) at 0.76 eV.", "At a charge of −1, it has 4 S at 2.27 Å, where Be had 4 S at 2.13 Å. At a charge of 0, with one unpaired electron and 42% of the atoms' spin on three Cu and one S, it has 4 S at 2.27 Å, where Be had 4 S at 2.13 Å."]}, "run_times": {"this_property": ["Our DFT code, HSE06 single point with band energies (8 atoms, 5×5×5 k-mesh, bands at 1 k-point): 39 s on 16 vCPUs (AMD EPYC).", "Our DFT code, r²SCAN single point with band energies (8 atoms, 147 k-points, bands at 4 k-points): 9 s on 4 vCPUs (AMD EPYC).", "Our DFT code, r²SCAN DFPT permittivity and Born charges with their ground state (8 atoms, 75 k-points): 4.8 min on 4 vCPUs (AMD EPYC).", "Our DFT code, r²SCAN DFPT Γ-point phonons with their ground state (8 atoms, 75 k-points): 15 min on 4 vCPUs (AMD EPYC).", "pydefect, finite-size charge corrections, 25 runs: 2 to 3 s each on 4 vCPUs, summing to 53 s.", "Our DFT code, HSE06 single point of the perfect supercell for the step to the valence-band top (48 atoms, 1 k-point): 7 s on 16 vCPUs (Intel Xeon).", "Our DFT code, HSE06 single point with band edges for the step to the valence-band top (8 atoms, 180 k-points): 10 s on 16 vCPUs (Intel Xeon).", "Its runs, timed or not, include those on the perfect crystal, and the semilocal search for the defect's structures."]}}